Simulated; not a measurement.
{"formula": "InP", "space_group": "F-43m", "property": "the elastic constants, and the bulk, shear and Young's moduli", "method": {"name": "small strains, starting from the crystal as relaxed in vdW-DF3-opt2", "program": "VASP 6.6.1", "run_in": "vdW-DF3-opt2", "as_run": ["VASP strained the relaxed crystal, in vdW-DF3-opt2."], "in_general": "The cell is strained slightly along each independent direction, its atoms are relaxed, and the elastic constants are read from the stresses, in the ground state's own method and magnetic order. The moduli are Hill's means for a dense polycrystal at 0 K. They say how a perfect crystal gives at first, and nothing of when it yields or breaks. Our DFT code, VASP or ABINIT gives the forces and stresses, and our own scripts fit the constants to them. Outside our DFT code they also relax the atoms, and they correct VASP's stress for its cutoff."}, "notes": ["VASP strained the relaxed crystal, in vdW-DF3-opt2."], "values": {"bulk_modulus_in_GPa": 63, "shear_modulus_in_GPa": 31, "Young's_modulus_in_GPa": 79}, "structure": {"cell": {"a": 5.917}, "sites": [["In", "4a", 0, 0, 0], ["P", "4c", 0.25, 0.25, 0.25]], "relaxed_in": "vdW-DF3-opt2", "starting_structure": "a measured one from the Crystallography Open Database"}, "notes_on_the_results": {"notes": ["Elastic constants in GPa (atoms relaxed under strains of about 1%): C₁₁ = 89.1, C₁₂ = 49.5, C₄₄ = 41.1.", "A polycrystal, by Hill's mean: bulk modulus 62.7 GPa, shear modulus 30.7 GPa, Young's modulus 79.1 GPa, Poisson's ratio 0.29."]}, "run_times": {"this_calculation": ["The learned potential PET-OMat, finite-difference Hessian to precondition DFT's relaxation, 2 runs (2 atoms): 10 s each on 4 vCPUs (AMD EPYC).", "VASP, vdW-DF3-opt2 relaxation in a fixed cell for the elastic constants, 2 runs (2 atoms, 20×20×20 k-mesh, 2 steps): 3.3 to 4.5 min each on 16 vCPUs.", "Together these used 2.1 vCPU-hours."]}}